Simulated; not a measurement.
{"subject": "A step of wet etching: the Sn–O bond of Sn(OH)₃–OGa(OH)₂(H₂O), attacked in water by HF, with 3 further water molecules", "context": "The cluster is a free molecule that stands for one site of an oxide of In, Ga, Zn or Sn, such as IGZO or ITO, with no lattice to hold it. A metal starts with at most four neighbours here, fewer than it has in many solids, and so may react far more easily than its film. Its levels include its uptake of water, which is taken to be fast, so they aren't like for like with a nonmetal's. It can take up only the case's own few waters, which it shares with any second metal, so it may still have too few. The etchant is met in dilute HF. Clusters and etchants are crossed systematically, so this needn't be a workable etch, and one step's rate isn't a film's etch rate.", "cluster_smiles": "[OH][Ga]([OH])(<-[OH2])[O:2][Sn:1]([OH])([OH])[OH]", "etchant_smiles": "[FH:3]", "numbered_atoms": "1 is the centre, 2 leaves it, and 3 or an atom like it attacks. Protons on N, O, S and halogens are free to move, so the names are of the starting forms.", "total_charge": 0, "method": {"search": "A learned potential (OrbMol-v2), with a correction for the solvent that we fitted to DFT, searched at random for the complexes, intermediates and saddles, with protons passing directly or by way of the other molecules. It kept only paths on which the named etchant breaks the named bond, though a water may bind the centre too, and which leave the cluster's other bonds whole. So an attack by another of the molecules, on another bond or on a capping group may be faster. It also left out structures with a further bridge to a metal, which can be much lower. Most of that search ran on a quicker network that we taught to copy the potential, which then refined the lowest. A second search tried more of the waters on each metal, and other ways of sharing them and their protons, at the minima and saddles of the likelier paths, and a third did so again at those that then seemed to decide the barrier. DFT converged those that seemed clearly lower, and ωB97M-V chose among them. B3LYP-D4 binds each of a metal's ligands about 10 kJ/mol more weakly than ωB97M-V. That, and its liking for H₃O⁺, were then allowed for in choosing those forms, the paths and the side wells. All structures are closed shells, so no path by way of radicals, or of the solid's own electrons and holes, was searched.", "structures_and_vibrations": "B3LYP-D4 in PySCF, in a C-PCM continuum of water with SMD's radii (but at least 2 Å for metals), then converged the lowest candidates, followed each saddle downhill to both its ends by relaxations in short steps, and gave the vibrations, by differences of its forces. Its basis is def2-SVP on H to F, and def2-TZVP on heavier atoms without the main groups' f functions, with diffuse functions on N, chalcogens and halogens. Every structure, vibration and energy here is from DFT or beyond. ", "energies": "Final energies are single points by PySCF, in the def2-TZVPD basis with density fitting, in SMD's continuum of water at 25 °C, with SMD18's radii for Br and I and at least 2 Å for each metal. Elements past Kr have def2's scalar-relativistic core potentials, and there is no other relativity, no spin–orbit coupling and no counterpoise correction. The second continuum is C-PCM, with 1.2 times the van der Waals radii (1.32 Å for H, and at least 2.4 Å for metals) and no surface tensions. The values in a vacuum are on the same structures. There most ions with two or more negative charges don't bind their last electrons, which only the basis holds in. CCSD(T) is a composite estimate of its basis limit in a vacuum, with ωB97M-V's solvation energy added: Hartree–Fock in quadruple zeta, MP2's correlation extrapolated from triple and quadruple zeta (both by PySCF), and Psi4's DLPNO-CCSD(T) less its local MP2 in triple zeta, with its normal cut-offs, but for a tight one on pairs and looser ones on triples. The bases are jun-cc-pV(n+d)Z for H, B to F and Al to Cl, cc-pwCVnZ for the d block, and aug-cc-pwCVnZ less its highest diffuse shell for the heavier p block, with core potentials from Cu on. The d block's outer cores and the heavier p block's d shells are correlated, and other cores are frozen. On 14 small reactions of ours, the local approximation was 0.014 eV (0.6% of their mean size) from canonical CCSD(T) on average, and at most 0.04 eV (3%), and bound every complex a little too weakly.", "charges_and_bond_orders": "Charges, Wiberg's bond orders (both in intrinsic atomic orbitals) and frontier levels are ωB97M-V's in SMD. Atoms are numbered by their lines in that point's own structure, and angles are in degrees.", "free_energies": "A free energy adds to each method's energy the zero-point and thermal terms of a rigid rotor and harmonic oscillator, with Grimme's free-rotor entropy for soft modes, at 1 mol/L. Each state is the lowest arrangement that was found for it, with no symmetry number or entropy of conformers, so values are for one bond. Changes of conformer and of hydrogen bonds, the moves of protons away from an intermediate's centre or within the reactants' and products' complexes, and a metal's uptake of water are all taken to be fast.", "barriers_and_rates": "The barrier is the largest rise in free energy along the path, from the separate reactants, their complex, or any intermediate that is reached before that rise's top. B3LYP-D4, with estimated thermal terms, judges which minima off the path are so reached. But where such a minimum seemed deep enough to raise the barrier, and its way in lay within about 30 kJ/mol of that top, ωB97M-V at 25 °C settles it for all methods. Every method's barrier is along the path that is lowest by ωB97M-V, which needn't be its own lowest. Rates are Eyring's, with no tunnelling or recrossing. The continuum is that of pure water at 25 °C at every temperature, which is a rough stand-in for a hot or concentrated bath, and its own entropy is counted in the energy. Bringing molecules together costs a gas's entropy here, so a barrier from the separate reactants probably grows too fast with temperature, by roughly 15 kJ/mol in 100 K, and these rates give no reliable activation energy."}, "known_errors": "These calculations missed their check against measurements, in every method. On 31 measured rates of molecules in water, ωB97M-V's barriers are 13 kJ/mol (17%) off on average, which is over a hundredfold in rate. It orders 49 of 53 clearly different pairs of molecules' rates rightly, but its differences are about as far off as the measured ones are large. Against 19 etch rates of Si, Ge and their compounds, each taken as one site's barrier, it's 27 kJ/mol (30%) off, and orders only 16 of 21 clear pairs rightly, so it doesn't predict selectivities. Its 22 activation energies are 30 kJ/mol (51%) too low on average. No molecule tested an oxidation, fluoride's attack on Si, or any bond of Si or Ge but Si–O, and nothing tested HfO₂, ZrO₂, a low-k film or any III–V compound but AlN. For metals, ωB97M-V's barriers are 15 kJ/mol (29%) too low on average for eight exchanges on dissolved Al and Ga. Against nine etch rates of metals' oxides they are 44 (54%) too low, and order only 8 of 14 clear pairs rightly. In our own tests, three new searches in place of the one, with an earlier and less thorough way of following them up, moved 102 barriers by 4 kJ/mol (6%) on average, 13 of them by over 10, and by at most 26. Converging and vibrating the structures again in a triple-zeta basis on every atom moved 21 smaller cases' barriers by 1.2 kJ/mol (1.4%) on average, and by at most 4. The forces leave out the grid's response. Adding it, on a finer grid, moved 34 structures' free energies by 0.3 kJ/mol on average (0.4% of a typical barrier), and by at most 3.", "separate_reactants": {"about": "The zero of every level is the cluster alone at 1 mol/L, and the etchant together with its waters at 1 mol/L, each in the continuum. Its metal has taken up no more water there, so the other levels include any that it then binds.", "cluster": {"centre": "Sn6", "centre's_charge": 2.03, "centre's_neighbours": [{"atoms": "Sn6–O5", "group": "O(Ga), which leaves", "length_ang": 1.947, "bond_order": 0.76, "charge": -1.02, "hydrogen_bonds_accepted": 0}, {"atoms": "Sn6–O7", "group": "OH", "length_ang": 1.979, "bond_order": 0.71, "charge": -0.91, "hydrogen_bonds_accepted": 0, "angle_from_the_leaving_atom": 117}, {"atoms": "Sn6–O8", "group": "OH", "length_ang": 1.977, "bond_order": 0.72, "charge": -0.91, "hydrogen_bonds_accepted": 0, "angle_from_the_leaving_atom": 114}, {"atoms": "Sn6–O9", "group": "OH", "length_ang": 2.014, "bond_order": 0.6, "charge": -0.88, "hydrogen_bonds_accepted": 1, "angle_from_the_leaving_atom": 103}], "highest_filled_eV": -10.922, "lowest_empty_eV": -0.224}, "etchant_with_its_waters": {"molecules": "HF + 3 H₂O", "highest_filled_eV": -11.694}}, "mechanism": "binding first: the metal takes a new group, beside its waters or in place of one, and the bond breaks afterwards", "lowest_path_found": [{"point": "the reactants' complex", "molecules": "GaSnH₁₄O₁₀⁺ + F⁻", "free_energy_at_25_C_kJ_per_mol": {"ωB97M-V": -73.2, "PBE0-D3(BJ)": -58.1, "r²SCAN-D4": -84.1, "LC-ωPBE-D3(BJ)": -66.4, "ωB97M-V in C-PCM": -80.4}, "energy_without_thermal_terms_by_ωB97M-V_kJ_per_mol": -155.6, "centre": "Sn6", "centre's_charge": 1.97, "centre's_neighbours": [{"atoms": "Sn6–O5", "group": "OH(Ga), which leaves", "length_ang": 2.139, "bond_order": 0.39, "charge": -0.83, "hydrogen_bonds_accepted": 0}, {"atoms": "Sn6–O7", "group": "OH", "length_ang": 2.043, "bond_order": 0.55, "charge": -0.9, "hydrogen_bonds_accepted": 1, "angle_from_the_leaving_atom": 86}, {"atoms": "Sn6–O8", "group": "OH₂", "length_ang": 2.213, "bond_order": 0.35, "charge": -0.74, "hydrogen_bonds_accepted": 0, "angle_from_the_leaving_atom": 86}, {"atoms": "Sn6–O9", "group": "OH", "length_ang": 2.012, "bond_order": 0.64, "charge": -0.95, "hydrogen_bonds_accepted": 0, "angle_from_the_leaving_atom": 171}, {"atoms": "Sn6–O11", "group": "OH", "length_ang": 2.012, "bond_order": 0.63, "charge": -0.95, "hydrogen_bonds_accepted": 0, "angle_from_the_leaving_atom": 92}, {"atoms": "Sn6–O13", "group": "OH₂", "length_ang": 2.228, "bond_order": 0.33, "charge": -0.73, "hydrogen_bonds_accepted": 0, "angle_from_the_leaving_atom": 80}]}, {"point": "saddle 1", "what": "Between the two ends of its descents, Sn6–F10 forms and H15 moves from F10 to O3.", "unstable_mode_per_cm": "61i", "that_mode_mostly_changes": ["Sn6–F10"], "free_energy_at_25_C_kJ_per_mol": {"ωB97M-V": -40.1, "PBE0-D3(BJ)": -30.6, "r²SCAN-D4": -49.8, "LC-ωPBE-D3(BJ)": -34.5, "ωB97M-V in C-PCM": -50.2}, "energy_without_thermal_terms_by_ωB97M-V_kJ_per_mol": -112.1, "centre": "Sn6", "centre's_charge": 1.98, "centre's_neighbours": [{"atoms": "Sn6–O5", "group": "OH(Ga), which leaves", "length_ang": 2.17, "bond_order": 0.37, "charge": -0.83, "hydrogen_bonds_accepted": 0}, {"atoms": "Sn6–O7", "group": "OH", "length_ang": 2.029, "bond_order": 0.62, "charge": -0.96, "hydrogen_bonds_accepted": 0, "angle_from_the_leaving_atom": 172}, {"atoms": "Sn6–O8", "group": "OH", "length_ang": 2.028, "bond_order": 0.58, "charge": -0.88, "hydrogen_bonds_accepted": 1, "angle_from_the_leaving_atom": 86}, {"atoms": "Sn6–O9", "group": "OH", "length_ang": 1.998, "bond_order": 0.66, "charge": -0.94, "hydrogen_bonds_accepted": 0, "angle_from_the_leaving_atom": 90}, {"atoms": "Sn6–F10", "group": "FH", "length_ang": 3.186, "bond_order": 0.04, "charge": -0.59, "hydrogen_bonds_accepted": 0, "angle_from_the_leaving_atom": 84}, {"atoms": "Sn6–O11", "group": "OH", "length_ang": 2.014, "bond_order": 0.61, "charge": -0.89, "hydrogen_bonds_accepted": 1, "angle_from_the_leaving_atom": 84}], "other_changing_bonds": [{"atoms": "O3–H15", "length_ang": 1.339, "bond_order": 0.31}, {"atoms": "F10–H15", "length_ang": 1.05, "bond_order": 0.51}]}, {"point": "intermediate 1", "what": "an intermediate with the bond whole, and a new group other than water on the metal", "molecules": "GaSnH₁₂O₉F + H₂O", "free_energy_at_25_C_kJ_per_mol": {"ωB97M-V": -102.5, "PBE0-D3(BJ)": -85.9, "r²SCAN-D4": -111.3, "LC-ωPBE-D3(BJ)": -95.4, "ωB97M-V in C-PCM": -114.6}, "energy_without_thermal_terms_by_ωB97M-V_kJ_per_mol": -179.0, "centre": "Sn6", "centre's_charge": 2.0, "centre's_neighbours": [{"atoms": "Sn6–O5", "group": "OH(Ga), which leaves", "length_ang": 2.162, "bond_order": 0.36, "charge": -0.84, "hydrogen_bonds_accepted": 0}, {"atoms": "Sn6–O7", "group": "OH", "length_ang": 2.024, "bond_order": 0.61, "charge": -0.97, "hydrogen_bonds_accepted": 0, "angle_from_the_leaving_atom": 92}, {"atoms": "Sn6–O8", "group": "OH", "length_ang": 2.046, "bond_order": 0.55, "charge": -0.89, "hydrogen_bonds_accepted": 1, "angle_from_the_leaving_atom": 84}, {"atoms": "Sn6–O9", "group": "OH", "length_ang": 2.037, "bond_order": 0.56, "charge": -0.91, "hydrogen_bonds_accepted": 1, "angle_from_the_leaving_atom": 89}, {"atoms": "Sn6–F10", "group": "F", "length_ang": 2.02, "bond_order": 0.46, "charge": -0.69, "hydrogen_bonds_accepted": 0, "angle_from_the_leaving_atom": 171}, {"atoms": "Sn6–O11", "group": "OH₂", "length_ang": 2.217, "bond_order": 0.33, "charge": -0.73, "hydrogen_bonds_accepted": 0, "angle_from_the_leaving_atom": 87}]}, {"point": "saddle 2", "what": "Between the two ends of its descents, Sn6–O5 breaks and H24 moves from O8 to O1.", "unstable_mode_per_cm": "48i", "that_mode_mostly_changes": ["O5–Sn6"], "free_energy_at_25_C_kJ_per_mol": {"ωB97M-V": -50.6, "PBE0-D3(BJ)": -39.0, "r²SCAN-D4": -60.2, "LC-ωPBE-D3(BJ)": -45.3, "ωB97M-V in C-PCM": -54.7}, "energy_without_thermal_terms_by_ωB97M-V_kJ_per_mol": -126.6, "centre": "Sn6", "centre's_charge": 2.01, "centre's_neighbours": [{"atoms": "Sn6–O5", "group": "OH(Ga), which leaves", "length_ang": 3.4, "bond_order": 0.03, "charge": -0.92, "hydrogen_bonds_accepted": 0}, {"atoms": "Sn6–O7", "group": "OH", "length_ang": 2.026, "bond_order": 0.58, "charge": -0.88, "hydrogen_bonds_accepted": 1, "angle_from_the_leaving_atom": 69}, {"atoms": "Sn6–O8", "group": "OH", "length_ang": 2.062, "bond_order": 0.51, "charge": -0.88, "hydrogen_bonds_accepted": 1, "angle_from_the_leaving_atom": 90}, {"atoms": "Sn6–O9", "group": "OH", "length_ang": 2.001, "bond_order": 0.66, "charge": -0.94, "hydrogen_bonds_accepted": 0, "angle_from_the_leaving_atom": 171}, {"atoms": "Sn6–F10", "group": "F", "length_ang": 2.025, "bond_order": 0.46, "charge": -0.69, "hydrogen_bonds_accepted": 0, "angle_from_the_leaving_atom": 80}, {"atoms": "Sn6–O11", "group": "OH", "length_ang": 2.012, "bond_order": 0.61, "charge": -0.89, "hydrogen_bonds_accepted": 1, "angle_from_the_leaving_atom": 69}], "other_changing_bonds": [{"atoms": "O1–H24", "length_ang": 1.046, "bond_order": 0.61}, {"atoms": "O8–H24", "length_ang": 1.469, "bond_order": 0.22}]}, {"point": "the products' complex", "molecules": "SnH₇O₅F + GaH₅O₄ + H₂O", "free_energy_at_25_C_kJ_per_mol": {"ωB97M-V": -79.9, "PBE0-D3(BJ)": -72.5, "r²SCAN-D4": -91.5, "LC-ωPBE-D3(BJ)": -79.1, "ωB97M-V in C-PCM": -90.8}, "energy_without_thermal_terms_by_ωB97M-V_kJ_per_mol": -148.1, "centre": "Sn6", "centre's_charge": 2.0, "centre's_neighbours": [{"atoms": "Sn6–O5", "group": "OH₂(Ga), which leaves", "length_ang": 4.031, "bond_order": 0, "charge": -0.72, "hydrogen_bonds_accepted": 0}, {"atoms": "Sn6–O7", "group": "OH₂", "length_ang": 2.189, "bond_order": 0.35, "charge": -0.73, "hydrogen_bonds_accepted": 0}, {"atoms": "Sn6–O8", "group": "OH", "length_ang": 2.05, "bond_order": 0.52, "charge": -0.86, "hydrogen_bonds_accepted": 1}, {"atoms": "Sn6–O9", "group": "OH", "length_ang": 2.045, "bond_order": 0.56, "charge": -0.93, "hydrogen_bonds_accepted": 1}, {"atoms": "Sn6–F10", "group": "F", "length_ang": 2.019, "bond_order": 0.46, "charge": -0.69, "hydrogen_bonds_accepted": 0}, {"atoms": "Sn6–O11", "group": "OH", "length_ang": 2.022, "bond_order": 0.61, "charge": -0.96, "hydrogen_bonds_accepted": 0}, {"atoms": "Sn6–O13", "group": "OH₂", "length_ang": 2.165, "bond_order": 0.37, "charge": -0.74, "hydrogen_bonds_accepted": 0}]}], "barrier": {"at_25_C_kJ_per_mol": {"ωB97M-V": 51.9, "PBE0-D3(BJ)": 46.9, "r²SCAN-D4": 51.1, "LC-ωPBE-D3(BJ)": 50.1, "ωB97M-V in C-PCM": 59.9}, "range_over_the_methods_kJ_per_mol": 13.0, "that_range_as_percent_of_ωB97M-V's_barrier": 25, "by_ωB97M-V_it_runs": "from intermediate 1 to saddle 2", "its_parts_by_ωB97M-V_kJ_per_mol": {"energy_in_a_vacuum": 72.7, "the_continuum": -20.3, "zero_point_energy": -1.3, "thermal_enthalpy": -1.5, "minus_T_times_entropy": 2.4}, "the_same_rise_by_the_structures'_B3LYP-D4_kJ_per_mol": 49.4}, "rates": [{"celsius": 25, "barrier_by_ωB97M-V_kJ_per_mol": 51.9, "log10_of_the_rate_per_second_with_1_mol_per_L_of_etchant": {"ωB97M-V": 3.7, "PBE0-D3(BJ)": 4.6, "r²SCAN-D4": 3.8, "LC-ωPBE-D3(BJ)": 4.0, "ωB97M-V in C-PCM": 2.3}}, {"celsius": 80, "barrier_by_ωB97M-V_kJ_per_mol": 52.5, "log10_of_the_rate_per_second_with_1_mol_per_L_of_etchant": {"ωB97M-V": 5.1, "PBE0-D3(BJ)": 5.8, "r²SCAN-D4": 5.2, "LC-ωPBE-D3(BJ)": 5.4, "ωB97M-V in C-PCM": 3.9}}], "net_reaction": {"about": "That bond's reaction with the neutral reagent, between separate molecules in the continuum with no explicit water, each at 1 mol/L but for water, which is pure. Against eight measured equilibria, ωB97M-V's net reactions are 28 kJ/mol (109%) too favourable for the four in which HF replaces a borate's OH, and 6 (47%) off on average for the rest. Against the NBS tables (Wagman et al., J. Phys. Chem. Ref. Data 11, Suppl. 2, 1982), ωB97M-V in SMD hydrates a lone HF 14 kJ/mol (43%) too weakly, and a water 4 kJ/mol (16%) too strongly, which by itself makes the side with HF too high.", "smiles": "F + [OH][Ga]([OH])(<-[OH2])[O][Sn]([OH])([OH])[OH] >> [OH][Ga]([OH])([OH])<-[OH2] + [OH][Sn]([OH])([OH])[F]", "free_energy_at_25_C_kJ_per_mol": {"ωB97M-V": -26.7, "PBE0-D3(BJ)": -22.5, "r²SCAN-D4": -25.0, "LC-ωPBE-D3(BJ)": -26.4, "CCSD(T)": -21.6, "ωB97M-V in C-PCM": -17.7}, "energy_without_thermal_terms_by_ωB97M-V_kJ_per_mol": -3.4}, "other_saddles_or_held_points": {"about": "These are the structures' own B3LYP-D4 energies, with no thermal terms, above the reactants' complex. None is on the paths above.", "list": [{"between": ["intermediate 1", "an intermediate with the bond whole, and a new group other than water on the metal"], "is_a_saddle": true, "energy_kJ_per_mol": 25.6, "changing_bonds_ang": ["O–H 1.15", "O–H 1.09", "O–H 1.38", "O–H 1.29"]}, {"between": ["intermediate 1", "an intermediate with the bond whole, and a new group other than water on the metal"], "is_a_saddle": true, "energy_kJ_per_mol": 38.0, "changing_bonds_ang": ["O–Sn 2.36", "O–H 1.21", "O–H 1.59", "O–H 1.02", "O–H 1.21"]}, {"between": ["the products' complex", "an intermediate with the bond whole, and a new group other than water on the metal"], "is_a_saddle": true, "energy_kJ_per_mol": 38.6, "changing_bonds_ang": ["O–Sn 3.24"]}, {"between": ["the reactants' complex", "an intermediate with the bond whole, and a new group other than water on the metal"], "is_a_saddle": true, "energy_kJ_per_mol": 64.1, "changing_bonds_ang": ["Sn–F 2.89"]}]}, "starts_in_the_search": 10604, "series": ["Sn(OH)₃ bound to a metal through O, in which what changes is the group that leaves", "Sn(OH)₃–OGa(OH)₂(H₂O) with each etchant"], "structures_ang": {"the separate cluster": ["O -2.381 1.336 1.273", "Ga -0.571 1.055 1.256", "O 0.352 1.972 2.545", "O -0.323 -0.885 1.705", "O 0.093 1.187 -0.459", "Sn 0.499 -0.240 -1.719", "O -0.702 -0.440 -3.279", "O 2.225 -0.021 -2.659", "O 0.503 -1.881 -0.553", "H -2.714 1.474 2.173", "H 1.310 1.914 2.405", "H 0.316 -1.042 2.421", "H -0.012 -1.418 0.903", "H -1.635 -0.501 -3.011", "H 2.954 0.146 -2.037", "H 0.086 -2.656 -0.966"], "the reactants' complex": ["O 1.169 0.357 -2.018", "Ga 0.138 -1.135 -1.562", "O -0.106 -2.682 -2.513", "O -1.546 -0.144 -2.339", "O -0.677 -0.894 0.178", "Sn -0.828 0.965 1.224", "O -1.708 1.680 -0.476", "O 1.148 1.424 0.342", "O -0.683 2.627 2.350", "F 2.541 -0.498 1.364", "O -2.479 0.375 2.211", "O 1.731 -1.976 -0.547", "O 0.438 -0.176 2.658", "H 0.737 0.893 -2.699", "H -0.821 -2.589 -3.160", "H -2.353 -0.684 -2.322", "H -1.707 0.625 -1.700", "H -1.371 2.555 -0.725", "H 1.172 1.161 -0.642", "H 0.107 3.137 2.111", "H -0.476 -1.628 0.782", "H -2.782 -0.490 1.894", "H 1.833 0.810 0.743", "H 2.484 -2.219 -1.108", "H 2.097 -1.405 0.206", "H 1.356 -0.377 2.252", "H 0.587 0.292 3.497"], "saddle 1": ["O 2.529 -0.194 2.553", "Ga 1.392 -0.364 1.118", "O 1.469 -1.676 -0.235", "O 0.226 -1.608 2.273", "O -0.086 0.834 0.826", "Sn -1.102 1.429 -0.996", "O -2.106 1.725 -2.735", "O 0.740 1.547 -1.837", "O -1.554 3.187 -0.161", "F 0.235 -1.190 -2.222", "O -2.357 -0.075 -0.527", "O -1.986 -2.196 1.042", "O 2.497 0.927 -0.057", "H 1.210 -2.553 0.085", "H 0.773 -1.416 -1.349", "H 3.233 0.443 2.362", "H 0.024 -1.270 3.161", "H -1.624 2.341 -3.309", "H 1.906 1.233 -0.825", "H -1.133 3.277 0.710", "H -0.740 0.734 1.538", "H -3.018 -0.202 -1.227", "H 0.820 0.805 -2.464", "H -2.125 -1.429 0.419", "H -1.849 -2.969 0.473", "H -0.655 -1.855 1.836", "H 3.282 0.514 -0.452"], "intermediate 1": ["O -0.551 -1.843 -3.042", "Ga 0.098 -0.871 -1.624", "O 1.854 -0.280 -1.344", "O -0.340 0.882 -2.652", "O -0.990 -0.216 -0.177", "Sn -0.620 1.499 1.088", "O -2.593 1.759 1.462", "O -0.553 2.531 -0.676", "O -0.361 0.248 2.675", "F 0.007 3.110 2.133", "O 1.542 1.117 0.776", "O 0.963 -1.983 2.037", "O 0.430 -2.558 -0.457", "H -0.579 -2.788 -2.836", "H 2.144 0.322 -2.046", "H 0.696 -2.691 2.642", "H -1.183 0.841 -3.131", "H -2.998 2.326 0.787", "H 0.099 3.249 -0.651", "H -1.193 0.115 3.157", "H -0.433 1.622 -1.961", "H 1.138 -3.132 -0.791", "H 1.750 0.565 -0.069", "H 1.950 0.645 1.521", "H 0.436 -1.180 2.314", "H -1.365 -0.937 0.354", "H 0.653 -2.355 0.511"], "saddle 2": ["O 0.926 -0.275 -1.604", "Ga -0.717 -1.296 -1.241", "O -1.369 -2.238 -2.682", "O 0.568 -2.818 -0.637", "O -1.415 -1.183 0.463", "Sn -0.166 1.834 1.410", "O -1.714 2.064 0.124", "O 1.117 1.805 -0.203", "O 0.358 3.600 2.192", "F -1.516 1.541 2.892", "O 0.931 0.322 2.159", "O 2.203 -1.795 1.118", "O -1.751 0.384 -1.851", "H 1.755 -0.772 -1.509", "H -0.965 -3.115 -2.740", "H 1.753 -0.974 1.460", "H 1.216 -2.483 0.066", "H -2.187 -0.601 0.502", "H 0.954 2.559 -0.792", "H 1.092 3.995 1.693", "H -1.418 0.802 -2.661", "H 0.104 -3.577 -0.249", "H 3.019 -1.485 0.696", "H 1.025 0.596 -1.033", "H -2.564 2.044 0.595", "H 0.511 -0.029 2.961", "H -1.750 1.093 -1.126"], "the products' complex": ["O -0.117 -4.162 1.558", "Ga 0.298 -2.449 1.077", "O 1.095 -2.121 -0.563", "O 1.280 -1.363 2.212", "O -1.437 -1.568 1.068", "Sn 0.241 1.901 -0.114", "O 1.733 0.902 1.139", "O -1.167 0.904 0.993", "O -1.253 2.658 -1.288", "F 0.256 3.408 1.230", "O 1.802 2.640 -1.164", "O -2.142 0.379 -2.454", "O 0.333 0.184 -1.430", "H 0.649 -4.751 1.486", "H 0.901 -2.803 -1.224", "H -2.213 0.440 -3.419", "H 0.909 -1.295 3.105", "H 1.528 -0.005 1.586", "H -1.254 1.267 1.888", "H -0.892 3.281 -1.938", "H -2.052 -1.852 0.371", "H 2.136 3.449 -0.745", "H -1.345 -0.517 1.016", "H 2.607 0.832 0.722", "H -1.995 1.309 -2.139", "H -0.541 0.057 -1.892", "H 0.640 -0.726 -1.081"]}, "run_times": ["search by a learned potential (OrbMol-v2) plus a model of solvation (27 atoms): 711 s on 32 vCPUs (Intel Xeon).", "convergence of saddles, with the descents to their ends, by B3LYP-D4 in C-PCM water, in PySCF, 8 runs (27 atoms): 360 to 1,221 s each on 16 vCPUs (AMD EPYC, Intel Xeon).", "relaxation of the lowest candidates by B3LYP-D4 in C-PCM water, in PySCF, 5 runs (27 atoms): 290 to 793 s each on 16 vCPUs (AMD EPYC, Intel Xeon).", "search by a learned potential (OrbMol-v2) plus a model of solvation, 5 runs (11 to 27 atoms): 125 to 1,560 s each on 16 vCPUs (AMD EPYC).", "vibrations by B3LYP-D4 in C-PCM water, in PySCF, 8 runs (27 atoms): 600 to 1,094 s each on 32 vCPUs (AMD EPYC, Intel Xeon).", "def2-TZVPD single points in PySCF, in four functionals in SMD water, and in ωB97M-V also in C-PCM and a vacuum, 12 runs (27 atoms): 621 to 866 s each on 8 vCPUs (AMD EPYC, Intel Xeon).", "relaxation of the lowest candidates by B3LYP-D4 in C-PCM water, in PySCF (16 atoms): 330 s on 8 vCPUs (AMD EPYC).", "vibrations by B3LYP-D4 in C-PCM water, in PySCF (16 atoms): 358 s on 16 vCPUs (Intel Xeon).", "relaxation of the lowest candidates by B3LYP-D4 in C-PCM water, in PySCF, 8 runs (2 to 11 atoms): 12 to 134 s each on 4 vCPUs (AMD EPYC, Intel Xeon).", "vibrations by B3LYP-D4 in C-PCM water, in PySCF, 5 runs (2 to 11 atoms): 7 to 166 s each on 4 vCPUs (AMD EPYC, Intel Xeon).", "def2-TZVPD single points in PySCF, in four functionals in SMD water, and in ωB97M-V also in C-PCM and a vacuum, 6 runs (2 to 16 atoms): 11 to 539 s each on 4 vCPUs (AMD EPYC, Intel Xeon).", "search by a learned potential (OrbMol-v2) plus a model of solvation, 3 runs (2 to 10 atoms): 11 to 220 s each on 4 vCPUs (AMD EPYC)."]}